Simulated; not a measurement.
{"material": "HfNi₂Ga on In₂AsP(110)", "family": "metallic compounds on III–V and II–VI semiconductors", "design": {"semiconductor": "In2AsP", "face": "(110)", "contact": "HfNi2Ga"}, "name": "HfNi₂Ga on In₂AsP(110)", "semiconductor": "In2AsP", "semiconductor_face": "(110)", "contact": "HfNi2Ga", "contact_structure": "relaxed from COD 1523077", "contact_space_group": "Fm-3m", "spin": "none, so any magnetic order is left out", "terminating_element": null, "segregated_element": null, "method": "Periodic cells of alternating semiconductor and contact, each with two interfaces and its own orientation of the contact, which takes the strain. The learned potential PET-MAD chose each cell's endings and arrangement. Our DFT code then relaxed all but the semiconductor's middle in r²SCAN (with that build's own PAW datasets, at 480 eV). That build's own runs of the bulk crystals set its energies and levels against tables of the crystals' lattices, energies of formation and HSE06 band edges. Those tables and the comparison with measurements were made beforehand, with older builds of our DFT code. A barrier joins r²SCAN's Fermi level to the bulk's HSE06 band edges through the electrostatic potential in that middle, with spin–orbit coupling in the valence edge. It and the interface energy are means of the cell's two interfaces. The interface energy is against the bulk semiconductor and the strained contact, whose strain energy is the learned potential's, at the chemical potentials given, which are in the middle of any range that is left free, and against the pure element for any added atoms. That with no reservoir has each cell at the potentials that favour it least, of those that the two crystals allow with the difference between the two mixed elements held as given. A relaxation has settled once its forces are under 0.12 eV/Å and the next step promises under 0.03 eV, or once they are under 0.35 eV/Å and two steps have gained under 0.03 eV.", "check_against_measurements": {"summary": "This method failed its comparison with measurements on such contacts. Against 47 published barriers of cleanly laid contacts on III–V crystals, nearly all pure metals and two on an antimony-covered face, it was 0.30 eV off (root mean square), and 0.19 eV too low on average. The difference between two contacts on one crystal was 0.22 eV off, which is worse than the 0.17 eV of predicting none, though the difference between two semiconductors under one metal did beat that. These compounds, the ordered alloys and interface energies are unchecked. So these values are this method's, and aren't known to be a real contact's.", "properties": {}}, "notes": ["with one cell, the barrier is that of the arrangement found, and another search could give a different one", "arsenic's chemical potential is against its layers as r²SCAN relaxed them, which lie much further apart than in grey arsenic", "every interface is clean and at 0 K; the search lets the outer 3 to 4 Å of each crystal mix, which for a reactive metal can take up most or all of the contact, as that may be only 11 Å thick", "the search is short and can miss the lowest arrangement, and the barriers have no image lowering or band bending", "the k-mesh is shifted to leave out the zone's centre, so states at a band's very edge aren't sampled; a negative barrier means that the Fermi level lies in the band, and its size is rough", "VASP supplied the band edges' small steps from the k-mesh to the true extrema, and the spin–orbit shift", "the two mixed elements' chemical potentials differ as the energies of formation of InAs and InP do, or as nearly as the contact allows", "In₂AsP is an ordered crystal, which stands for the alloy with equal parts"], "caution": "Some of these results are doubtful; see the notes after them.", "electron_barrier_eV": -0.4, "hole_barrier_eV": 1.15, "hse06_band_gap_eV": 0.75, "interface_energy_J_per_m2": 0.11, "interface_energy_with_no_reservoir_J_per_m2": 0.87, "values_are": "means over the cells", "cells_without_a_result": 0, "barrier_standard_error_eV": 0.14, "barrier_standard_error_is": "from the 0.14 eV by which such a contact's cells usually scatter", "chemical_potentials_against_the_elements_eV": {"In": -0.37, "As": -0.39, "P": -0.37, "Hf": -0.74, "Ni": -0.37, "Ga": -0.74}, "cells": [{"contact_face": "(110)", "contact_strains_percent": [-0.3, -0.4], "area_angstrom2": 51.0, "formula": "As12Ga12Hf15In22Ni27P14", "electron_barrier_eV": -0.4, "hole_barrier_eV": 1.15, "interface_energy_J_per_m2": 0.11, "rough_electron_barriers_at_the_semiconductors_upper_and_lower_faces_from_the_field_in_its_middle_eV": [-0.35, -0.45], "k_mesh": [4, 4, 1], "largest_force_eV_per_angstrom": 0.08, "relaxation_settled": true, "thickest_mixed_layer_angstrom": 0.9, "contact_atoms": 54, "contact_atoms_over_3.6_angstrom_from_the_semiconductors": 36, "structure_from_the_learned_potential": {"lattice_angstrom": [[4.248, 6.001, 0.0], [-4.248, 6.001, 0.0], [1.419, -2.989, 40.066]], "species": ["Hf", "Ni", "Ga", "Ga", "Ni", "Ni", "Hf", "Ni", "P", "P", "Ni", "Hf", "Hf", "Ni", "Ni", "As", "As", "In", "In", "P", "In", "P", "In", "As", "As", "In", "In", "In", "P", "In", "P", "As", "As", "In", "In", "In", "P", "In", "P", "As", "As", "In", "In", "In", "P", "In", "P", "In", "In", "As", "As", "P", "In", "In", "P", "In", "In", "As", "As", "Hf", "P", "P", "Hf", "Hf", "Ni", "Ni", "Ni", "Ga", "Ga", "Ni", "Ni", "Ni", "Ni", "Ni", "Ga", "Ga", "Hf", "Hf", "Ga", "Ga", "Ni", "Ni", "Hf", "Hf", "Ni", "Ni", "Ga", "Ga", "Ni", "Ni", "Hf", "Hf", "Ni", "Ni", "Ga", "Ga", "Ni", "Ni", "Hf", "Hf", "Ni", "Ni"], "cartesian_positions_angstrom": [[0.781, 7.956, -13.894], [-1.427, 6.439, -13.896], [0.657, 4.933, -13.822], [0.691, 10.962, -13.794], [2.867, 6.285, -13.894], [-1.384, 9.542, -13.894], [0.697, 2.009, -13.516], [-1.464, 3.709, -13.344], [2.718, 7.699, -12.073], [-1.185, 8.104, -12.006], [0.644, 9.542, -11.762], [2.578, 4.947, -11.638], [-1.618, 5.51, -11.504], [0.741, 7.062, -11.304], [-0.268, 3.328, -11.205], [0.422, 11.213, -9.954], [0.542, 5.165, -9.916], [1.324, 2.043, -9.808], [2.011, 8.8, -9.583], [-2.078, 7.498, -7.437], [0.032, 6.037, -7.433], [2.149, 7.502, -7.402], [-4.21, 6.028, -7.39], [0.0, 10.502, -5.309], [0.0, 4.501, -5.309], [-2.124, 8.954, -5.309], [2.124, 8.954, -5.309], [0.0, 0.047, -3.186], [-2.124, 7.501, -3.186], [0.0, 6.048, -3.186], [2.124, 7.501, -3.186], [0.0, 10.502, -1.062], [0.0, 4.501, -1.062], [-2.124, 8.954, -1.062], [2.124, 8.954, -1.062], [0.0, 0.047, 1.062], [-2.124, 7.501, 1.062], [-0.0, 6.048, 1.062], [2.124, 7.501, 1.062], [0.0, 10.502, 3.186], [0.0, 4.501, 3.186], [-2.124, 8.954, 3.186], [2.124, 8.954, 3.186], [0.0, 0.047, 5.309], [-2.124, 7.501, 5.309], [-0.0, 6.048, 5.309], [2.124, 7.501, 5.309], [-2.128, 8.954, 7.391], [2.12, 8.982, 7.409], [-0.02, 10.512, 7.46], [0.014, 4.511, 7.459], [-2.134, 7.367, 9.429], [0.065, 6.037, 9.597], [4.162, 6.036, 9.597], [2.115, 7.595, 9.593], [-2.134, 8.844, 11.409], [-2.131, 3.09, 11.694], [0.061, 4.614, 11.825], [-0.078, 10.612, 11.826], [2.114, 5.105, 13.447], [-2.15, 7.918, 13.883], [2.113, 7.726, 13.877], [-0.059, 7.846, 15.327], [0.023, 1.846, 15.349], [2.111, 3.631, 15.486], [-2.138, 6.19, 15.633], [-2.143, 3.394, 15.657], [0.033, 10.848, 15.639], [-0.064, 4.83, 15.636], [2.105, 6.223, 15.742], [-0.038, 9.203, 17.517], [-0.005, 3.204, 17.56], [-0.024, 0.47, 17.565], [-0.016, 6.479, 17.523], [-2.145, 7.837, 17.63], [2.109, 7.853, 17.695], [-2.137, 4.834, 17.761], [2.101, 4.822, 17.807], [-0.009, 10.864, 19.813], [-0.022, 4.836, 19.842], [-2.133, 6.318, 19.928], [2.102, 6.353, 19.903], [-0.022, 7.836, 19.767], [-0.009, 1.842, 19.808], [2.117, 3.311, 19.896], [-2.143, 3.362, 19.935], [-2.155, 7.83, 22.011], [2.113, 7.875, 21.986], [-0.014, 9.339, 21.834], [-0.015, 3.291, 21.964], [-2.144, 4.851, 22.053], [2.111, 4.822, 21.971], [-0.046, 0.377, 21.977], [0.008, 6.38, 21.93], [-0.014, 10.893, 24.108], [-0.023, 4.911, 24.102], [-2.14, 6.324, 24.277], [2.036, 6.348, 24.031], [-0.008, 7.938, 24.024], [-0.07, 1.848, 24.165], [2.034, 3.37, 24.156], [-2.134, 3.606, 24.409]]}, "structure_relaxed_in_r2scan": {"lattice_angstrom": [[4.248, 6.001, 0.0], [-4.248, 6.001, 0.0], [1.404, -2.973, 40.067]], "species": ["Hf", "Ni", "Ga", "Ga", "Ni", "Ni", "Hf", "Ni", "P", "P", "Ni", "Hf", "Hf", "Ni", "Ni", "As", "As", "In", "In", "P", "In", "P", "In", "As", "As", "In", "In", "In", "P", "In", "P", "As", "As", "In", "In", "In", "P", "In", "P", "As", "As", "In", "In", "In", "P", "In", "P", "In", "In", "As", "As", "P", "In", "In", "P", "In", "In", "As", "As", "Hf", "P", "P", "Hf", "Hf", "Ni", "Ni", "Ni", "Ga", "Ga", "Ni", "Ni", "Ni", "Ni", "Ni", "Ga", "Ga", "Hf", "Hf", "Ga", "Ga", "Ni", "Ni", "Hf", "Hf", "Ni", "Ni", "Ga", "Ga", "Ni", "Ni", "Hf", "Hf", "Ni", "Ni", "Ga", "Ga", "Ni", "Ni", "Hf", "Hf", "Ni", "Ni"], "cartesian_positions_angstrom": [[0.794, 7.955, -13.918], [-1.4, 6.437, -13.894], [0.665, 4.924, -13.892], [0.711, 10.941, -13.851], [2.928, 6.321, -13.876], [-1.36, 9.528, -13.831], [0.726, 2.051, -13.505], [-1.478, 3.694, -13.317], [2.734, 7.678, -12.076], [-1.146, 8.047, -12.034], [0.544, 9.584, -11.788], [2.52, 4.967, -11.654], [-1.669, 5.498, -11.51], [0.765, 7.088, -11.295], [-0.262, 3.329, -11.218], [0.371, 11.193, -9.941], [0.486, 5.194, -9.918], [1.31, 2.012, -9.845], [2.023, 8.816, -9.602], [-2.088, 7.517, -7.432], [0.025, 6.044, -7.446], [2.146, 7.512, -7.387], [-4.211, 6.039, -7.405], [0.0, 10.502, -5.309], [0.0, 4.501, -5.309], [-2.124, 8.954, -5.309], [2.124, 8.954, -5.309], [0.0, 0.047, -3.186], [-2.124, 7.501, -3.186], [0.0, 6.048, -3.186], [2.124, 7.501, -3.186], [0.0, 10.502, -1.062], [0.0, 4.501, -1.062], [-2.124, 8.954, -1.062], [2.124, 8.954, -1.062], [0.0, 0.047, 1.062], [-2.124, 7.501, 1.062], [0.0, 6.048, 1.062], [2.124, 7.501, 1.062], [0.0, 10.502, 3.186], [0.0, 4.501, 3.186], [-2.124, 8.954, 3.186], [2.124, 8.954, 3.186], [0.0, 0.047, 5.309], [-2.124, 7.501, 5.309], [0.0, 6.048, 5.309], [2.124, 7.501, 5.309], [-2.128, 8.96, 7.405], [2.121, 8.978, 7.427], [-0.019, 10.519, 7.445], [0.011, 4.519, 7.447], [-2.132, 7.378, 9.426], [0.068, 6.03, 9.614], [4.165, 6.028, 9.612], [2.117, 7.59, 9.582], [-2.136, 8.829, 11.441], [-2.132, 3.086, 11.715], [0.056, 4.611, 11.818], [-0.076, 10.608, 11.814], [2.119, 5.13, 13.464], [-2.147, 7.935, 13.882], [2.108, 7.718, 13.887], [-0.071, 7.837, 15.36], [0.031, 1.831, 15.372], [2.104, 3.633, 15.468], [-2.141, 6.164, 15.604], [-2.141, 3.352, 15.645], [0.023, 10.84, 15.662], [-0.064, 4.826, 15.663], [2.097, 6.235, 15.766], [-0.041, 9.21, 17.545], [0.0, 3.202, 17.572], [-0.021, 0.445, 17.598], [-0.03, 6.454, 17.571], [-2.145, 7.822, 17.638], [2.107, 7.846, 17.711], [-2.141, 4.822, 17.727], [2.103, 4.815, 17.791], [-0.002, 10.856, 19.821], [-0.018, 4.835, 19.839], [-2.117, 6.297, 19.885], [2.116, 6.347, 19.866], [-0.01, 7.831, 19.79], [-0.003, 1.836, 19.822], [2.124, 3.311, 19.878], [-2.132, 3.361, 19.906], [-2.152, 7.822, 21.992], [2.107, 7.884, 21.961], [-0.029, 9.336, 21.861], [0.001, 3.283, 21.971], [-2.133, 4.838, 22.037], [2.097, 4.835, 21.939], [-0.046, 0.383, 22.004], [-0.013, 6.4, 21.981], [-0.016, 10.892, 24.073], [-0.027, 4.926, 24.091], [-2.132, 6.353, 24.202], [2.065, 6.36, 23.984], [0.008, 7.954, 24.054], [-0.087, 1.868, 24.161], [1.996, 3.377, 24.096], [-2.137, 3.66, 24.44]]}}], "notes_on_the_results": {"notes": ["in cell 1 the two interfaces together are rich in the semiconductor's anions, as the search could choose among a face's endings and add atoms; a real contact with fewer to draw on could have another barrier", "at electron barriers under 0.10 eV the Fermi level is inside r²SCAN's own conduction band, whose electrons may hold the barrier up", "the search could add or remove atoms at the chemical potentials given, as if from a reservoir, and the interface energy includes what that gained; had the two crystals been their only source, with pure elements left over or the alloy's proportions shifted, the same cells would give 0.87 J/m², or less if those elements reacted in turn"]}, "run_times": ["structure search with the learned potential PET-MAD, 3 runs (102 to 165 atoms): 469 to 627 s each on 16 vCPUs (Intel Xeon).", "r²SCAN relaxation of a contact's cell in our DFT code (102 atoms): 95 s on 16 vCPUs (AMD EPYC).", "r²SCAN single point of a contact's cell in our DFT code (102 atoms): 174 s on 16 vCPUs (Intel Xeon).", "r²SCAN single point of the bulk semiconductor in our DFT code (4 atoms): 8 s on 16 vCPUs (Intel Xeon).", "r²SCAN single points of the bulk references in our DFT code, 6 runs (1 to 4 atoms): 6 to 11 s each on 8 vCPUs (AMD EPYC, Intel Xeon).", "r²SCAN single points of the bulk references in our DFT code, 2 runs (1 to 2 atoms): 4 to 6 s each on 16 vCPUs (AMD EPYC)."]}